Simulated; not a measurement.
{"formula": "VPt9In2", "space_group": "P4/mmm", "property": "relaxed structure and formation energy", "method": {"name": "r²SCAN", "program": "our DFT code", "known_error": "On magnetic metals in our tests, it missed measured formation enthalpies by 0.08 eV per atom and volumes by 2% on average. Its competing phases and elements may have used any of our builds. Put on one zero, their energies agreed within 0.13 meV per atom in nine of ten, but about one magnetic run in fifty ended in another state."}, "notes": ["A learned potential took the relaxation's first steps, and DFT finished it. No distortion of lower symmetry was looked for, except any that an order of spins or orbitals brings, so the crystal may be unstable against one.", "The values with spin–orbit coupling rest on a further run, with no atom moved and the spins started along c. All the others leave it out. In our tests on six compounds, our DFT code and VASP differed by 0.01 eV per atom on average in the coupling's effect on the formation energy.", "The hull is built from a list of measured and predicted phases of these elements, in the same method. Most of those were relaxed by a learned potential and then loosely by DFT, which in a few left the potential's cell as it was.", "In our tests the cohesive energies of 22 transition metals missed by 0.4 eV per atom on average, and a compound carries its elements' errors in proportion.", "The states at the Fermi level are averaged over about 0.1 eV.", "A label such as Pt1 counts that element's sites, in the structure's order.", "The formation energy is relative to bcc V, fcc Pt and tetragonal In.", "Our list of phases has no other structure of this formula, so none was compared.", "r²SCAN can give a metal moments that are too large, or that the real one lacks, and can choose the wrong order."], "caution": "Some of these results are doubtful; see the notes after them.", "structure": {"cell": {"a": 3.971, "c": 11.937}, "sites": [["V", "1a", 0, 0, 0], ["Pt", "1c", 0.5, 0.5, 0], ["Pt", "2e", 0, 0.5, 0.5], ["Pt", "2h", 0.5, 0.5, 0.3285], ["Pt", "4i", 0, 0.5, 0.1561], ["In", "2g", 0, 0, 0.3314]], "relaxed_in": "r²SCAN", "before_relaxation": {"source": "a calculated one from the Alexandria database", "space_group": "P4/mmm", "cell": {"a": 4.001, "c": 12.027}, "sites": [["V", "1a", 0, 0, 0], ["Pt", "1c", 0.5, 0.5, 0], ["Pt", "2e", 0, 0.5, 0.5], ["Pt", "2h", 0.5, 0.5, 0.328], ["Pt", "4i", 0, 0.5, 0.1546], ["In", "2g", 0, 0, 0.3314]]}}, "values": {"formation_energy_eV_per_atom": -0.489, "energy_above_hull_meV_per_atom": 0, "cohesive_energy_eV_per_atom": 5.54, "band_gap_eV": 0.0, "states_at_fermi_level_per_eV_per_atom": 0.66, "unenhanced_sommerfeld_coefficient_mJ_per_K2_per_mol_of_atoms": 1.56, "density_g_per_cm3": 17.97, "volume_Å3_per_atom": 15.68, "magnetic_order": "antiferromagnetic", "kind_of_order_is_decided_in_this_method": false, "net_moment_μB_per_formula_unit": 0.0, "formation_energy_with_spin_orbit_eV_per_atom": -0.461, "band_gap_with_spin_orbit_eV": 0.0, "states_at_fermi_level_with_spin_orbit_per_eV_per_atom": 0.62, "dimensions_of_bonding": 3, "is_polar": false, "nearest_neighbours_Å": {"Pt–Pt": 2.72, "V–Pt": 2.72, "Pt–In": 2.81}, "neighbours": {"V": "12 Pt (8 at 2.72 and 4 at 2.81 Å) [cuboctahedron]", "Pt1": "8 Pt at 2.72 Å and 4 V at 2.81 Å [cuboctahedron]", "Pt2": "8 Pt (4 at 2.81 and 4 at 2.85 Å) and 4 In at 2.83 Å [cuboctahedron]", "Pt3": "4 In at 2.81 Å and 8 Pt (4 at 2.85 and 4 at 2.86 Å) [cuboctahedron]", "Pt4": "2 V at 2.72 Å, 8 Pt (2 at 2.72, 4 at 2.81 and 2 at 2.86 Å) and 2 In at 2.89 Å [cuboctahedron]", "In": "12 Pt (4 at 2.81, 4 at 2.83 and 4 at 2.89 Å) [cuboctahedron]"}, "shortest_distances_of_other_pairs_Å": {"V–In": 3.96, "V–V": 3.97, "In–In": 3.97}, "lowest_mixture_of_other_formulas": [{"formula": "VPt12In3", "space_group": "P4/mmm", "share_of_atoms": 0.667, "formation_energy_eV_per_atom": -0.475, "structure_is_from": "Alexandria"}, {"formula": "VPt6In", "space_group": "P4/mmm", "share_of_atoms": 0.333, "formation_energy_eV_per_atom": -0.509, "structure_is_from": "Alexandria"}], "energy_above_that_mixture_meV_per_atom": -3}, "notes_on_the_results": {"notes": ["The relaxed crystal is itself among the listed phases, one from Alexandria.", "The magnetic order is undecided, since the lowest states are too close to rank with confidence."]}, "run_times": {"relaxation_and_ground_state": ["The learned potential PET-OMat, first guess at the structure, which DFT may not use (12 atoms): 9 s on 4 vCPUs (AMD EPYC).", "Our DFT code, r²SCAN single point, 4 runs (12 atoms): from 12 s (256 k-points, light settings) to 24 s (256 k-points, spin-polarised, light settings) on 4 vCPUs (AMD EPYC), summing to 71 s.", "Our DFT code, r²SCAN single point, 9 runs (spin-polarised): from 15 s (12 atoms, 486 k-points) to 42 s (24 atoms, 324 k-points) on 16 vCPUs, summing to 3.9 min.", "Our DFT code, r²SCAN relaxation (12 atoms, 196 k-points, spin-polarised, 5 steps): 16 s on 16 vCPUs (AMD EPYC).", "Our DFT code, r²SCAN single point with band energies (24 atoms, 324 k-points, bands at 77 k-points, spin-polarised): 56 s on 16 vCPUs (AMD EPYC).", "Our DFT code, r²SCAN single point with density of states (24 atoms, 50 k-points, 400-point k-mesh for the density of states, spin-polarised): 40 s on 16 vCPUs (Intel Xeon).", "Our DFT code, r²SCAN+SOC single point with density of states (24 atoms, 50 k-points, 400-point k-mesh for the density of states): 1.8 min on 16 vCPUs (AMD EPYC).", "Together these used 2.1 vCPU-hours."]}}